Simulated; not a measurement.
{"series": "Capture at the levels of C_Si–N_i in 4H-SiC", "what_changes": "the charge", "about": "These values are gathered from the members' own records, and the series may have further members that aren't given here. A pair of members is compared in the methods that have both. The methods disagree on it if two put it in opposite orders, each by more than any stated margin, and it's otherwise too close to tell if one is within that margin. Signs are counted likewise. A percentage is null where the mean size is within the margin. Agreement between methods doesn't show that they're right.", "quantities": [{"quantity": "the level above the valence band, in eV", "methods_and_checks": ["DFT, in supercells of 120 to 224 sites, with the screened hybrid HSE06, r²SCAN with 1/ε∞ of exact exchange (DD-r²SCAN), the middle-range hybrid HISS and plain r²SCAN. Each has its own band edges and its own curves, along the line between the two charges' minima. A small v is a vacancy. HSE06's levels passed their lab check, missing 55 measured ones, mostly in Si, Ge and GaN, by 0.13 eV on average (10% of the gap), while HISS's and r²SCAN's failed it. HSE06's differences within a host missed by 0.14 eV, nearly their own mean size, its only three in oxides were about 0.4 eV too shallow, and no gate oxide or silicon nitride was checked."], "members": [{"member": "(+3/+2)", "note": "It lies on the hexagonal site of Si. Its own record has further notes. It's outside the gap in r²SCAN.", "HSE06": 0.33, "DD-r²SCAN": 0.37, "HISS": 0.47, "r²SCAN": -0.04}, {"member": "(+2/+1)", "note": "It lies on the hexagonal site of Si. Its own record has further notes. The search for starts, in HSE06 or r²SCAN, met a state well under its own lowest C_Si–N_i(+1), at this charge or another, in which the host had rearranged further or another defect had formed. That state wasn't taken as a start.", "HSE06": 0.97, "DD-r²SCAN": 1.02, "HISS": 1.15, "r²SCAN": 0.58}], "agreement": {"margin": 0.03, "all methods": {"on_each_member's_sign": {"agree": 1, "disagree": 1}, "on_each_pair's_order": {"agree": 1, "disagree": 0}}, "DD-r²SCAN against HSE06": {"on_each_member's_sign": {"agree": 2, "disagree": 0}, "on_each_pair's_order": {"agree": 1, "disagree": 0}, "mean_difference": 0.045, "mean_absolute_difference_as_percent_of_the_mean_size": 6.9, "mean_absolute_difference_in_changes_between_members_as_percent_of_their_mean_size": 1.6}, "HISS against HSE06": {"on_each_member's_sign": {"agree": 2, "disagree": 0}, "on_each_pair's_order": {"agree": 1, "disagree": 0}, "mean_difference": 0.16, "mean_absolute_difference_as_percent_of_the_mean_size": 24.6, "mean_absolute_difference_in_changes_between_members_as_percent_of_their_mean_size": 6.2}, "r²SCAN against HSE06": {"on_each_member's_sign": {"agree": 1, "disagree": 1}, "on_each_pair's_order": {"agree": 1, "disagree": 0}, "mean_difference": -0.38, "mean_absolute_difference_as_percent_of_the_mean_size": 58.5, "mean_absolute_difference_in_changes_between_members_as_percent_of_their_mean_size": 3.1}}}, {"quantity": "the mean of the two charges' relaxation energies, in eV", "methods_and_checks": ["DFT, in supercells of 120 to 224 sites, with the screened hybrid HSE06, r²SCAN with 1/ε∞ of exact exchange (DD-r²SCAN), the middle-range hybrid HISS and plain r²SCAN. Each has its own band edges and its own curves, along the line between the two charges' minima. A small v is a vacancy. These missed their lab check: 20 in HSE06, mostly in GaN, were too large by 0.17 eV on average (53% of their mean), as an offset and not a factor, though changes within a host were good to 28%."], "members": [{"member": "(+3/+2)", "note": "It lies on the hexagonal site of Si. Its own record has further notes.", "HSE06": 0.51, "DD-r²SCAN": 0.53, "HISS": 0.58, "r²SCAN": 0.47}, {"member": "(+2/+1)", "note": "It lies on the hexagonal site of Si. Its own record has further notes.", "HSE06": 0.42, "DD-r²SCAN": 0.44, "HISS": 0.47, "r²SCAN": 0.39}], "agreement": {"margin": 0.03, "all methods": {"on_each_member's_sign": {"agree": 2, "disagree": 0}, "on_each_pair's_order": {"agree": 1, "disagree": 0}}, "DD-r²SCAN against HSE06": {"on_each_member's_sign": {"agree": 2, "disagree": 0}, "on_each_pair's_order": {"agree": 1, "disagree": 0}, "mean_difference": 0.02, "mean_absolute_difference_as_percent_of_the_mean_size": 4.3, "mean_absolute_difference_in_changes_between_members_as_percent_of_their_mean_size": 0.0}, "HISS against HSE06": {"on_each_member's_sign": {"agree": 2, "disagree": 0}, "on_each_pair's_order": {"agree": 1, "disagree": 0}, "mean_difference": 0.06, "mean_absolute_difference_as_percent_of_the_mean_size": 12.9, "mean_absolute_difference_in_changes_between_members_as_percent_of_their_mean_size": 22.2}, "r²SCAN against HSE06": {"on_each_member's_sign": {"agree": 2, "disagree": 0}, "on_each_pair's_order": {"agree": 1, "disagree": 0}, "mean_difference": -0.035, "mean_absolute_difference_as_percent_of_the_mean_size": 7.5, "mean_absolute_difference_in_changes_between_members_as_percent_of_their_mean_size": 11.1}}}, {"quantity": "the classical barrier to capturing a hole, in eV, where the level is in the gap and the curves give one under 2.5", "methods_and_checks": ["DFT, in supercells of 120 to 224 sites, with the screened hybrid HSE06, r²SCAN with 1/ε∞ of exact exchange (DD-r²SCAN), the middle-range hybrid HISS and plain r²SCAN. Each has its own band edges and its own curves, along the line between the two charges' minima. A small v is a vacancy. These missed their lab check: half of 16 in HSE06 were 0.12 to 2.3 eV where the measured activation energy is under 0.09, so a high one doesn't show that the real capture is slow."], "members": [{"member": "(+3/+2)", "note": "It lies on the hexagonal site of Si. Its own record has further notes.", "HSE06": 0.02, "DD-r²SCAN": 0.01, "HISS": 0.01}, {"member": "(+2/+1)", "note": "It lies on the hexagonal site of Si. Its own record has further notes. HISS's rests on an extended curve.", "HSE06": 0.15, "DD-r²SCAN": 0.17, "HISS": 0.21, "r²SCAN": 0.02}], "agreement": {"margin": 0.03, "all methods": {"on_each_member's_sign": {"agree": 0, "disagree": 0, "too_close_to_tell": 2}, "on_each_pair's_order": {"agree": 1, "disagree": 0}}, "DD-r²SCAN against HSE06": {"on_each_member's_sign": {"agree": 1, "disagree": 0, "too_close_to_tell": 1}, "on_each_pair's_order": {"agree": 1, "disagree": 0}, "mean_difference": 0.005, "mean_absolute_difference_as_percent_of_the_mean_size": 17.6, "mean_absolute_difference_in_changes_between_members_as_percent_of_their_mean_size": 23.1}, "HISS against HSE06": {"on_each_member's_sign": {"agree": 1, "disagree": 0, "too_close_to_tell": 1}, "on_each_pair's_order": {"agree": 1, "disagree": 0}, "mean_difference": 0.025, "mean_absolute_difference_as_percent_of_the_mean_size": 41.2, "mean_absolute_difference_in_changes_between_members_as_percent_of_their_mean_size": 53.8}}}]}